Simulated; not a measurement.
{"formula": "Sc6Co2Sn", "space_group": "Immm", "property": "Mössbauer parameters", "of": {"nucleus": "119Sn"}, "method": {"name": "r²SCAN", "program": "dft", "known_error": "In our tests its isomer shifts missed 27 measured ones by 0.12 mm/s on average, and its splittings were typically a quarter off, and too large for tin(II)."}, "notes": ["The parameters are for atoms at rest. Velocities are for the γ ray of 23.87 keV. The splitting has the sign of eQVzz, for the excited level's tabulated quadrupole moment Q of −132 mb (Stone, IAEA, INDC(NDS)-0833, 2021). A site's number counts its element's sites in the structure's order.", "The hyperfine field rests on the calculated magnetic order, leaves out its orbital and dipolar parts, and isn't given as a value. At Sb in Pd₂MnSb it was 15% too large (Phys. Rev. C 13, OSTI 7362589).", "The isomer shift is against CaSnO₃ or SnO₂, from the density at the nucleus by a straight line that is fitted to the measured shifts of 27 sites. How well it ranks similar crystals hasn't been tested.", "Spin–orbit coupling is left out, which can move the gradients at and beside Sn. In our tests it moved some heavy elements' by next to nothing, and Bi's in Bi₂Se₃ by over half.", "The gradients are those of the magnetic state, whose order, uneven filling of the orbitals or slight distortion can give a site a gradient or an asymmetry that the structure's symmetry forbids.", "The remaining notes are on the crystal's structure and ground state.", "r²SCAN puts the magnetic metals Cr, Fe and Co too low in energy beside many of their compounds, so one that has been made can seem unstable, most of all where that element is among its competing phases."], "caution": "The crystal's structure or ground state is in some doubt; see the notes after the results.", "values": {"sites": {"Sn1": {"isomer_shift_mm_per_s": 1.64, "quadrupole_splitting_mm_per_s": -0.43, "Vzz_1e21_V_per_m2": 4.73, "asymmetry": 0.78, "Vzz_axis": "along b", "contact_hyperfine_field_T": null}, "Sn2": {"isomer_shift_mm_per_s": 1.79, "quadrupole_splitting_mm_per_s": -0.39, "Vzz_1e21_V_per_m2": 4.66, "asymmetry": 0.24, "Vzz_axis": "along b (towards a neighbouring Co)", "contact_hyperfine_field_T": null}}, "mean_isomer_shift_mm_per_s": 1.71}, "structure": {"cell": {"a": 8.831, "b": 8.931, "c": 9.215}, "sites": [["Sc", "8l", 0, 0.2847, 0.2354], ["Sc", "8m", 0.1922, 0, 0.176], ["Sc", "8n", 0.2842, 0.3128, 0], ["Co", "4g", 0, 0.1545, 0], ["Co", "4i", 0, 0, 0.3814], ["Sn", "2b", 0, 0.5, 0.5], ["Sn", "2d", 0.5, 0, 0.5]], "relaxed_in": "r²SCAN", "starting_structure": "a calculated one from the Alexandria database"}, "ground_state": {"method": "r²SCAN", "program": "dft", "energy_above_hull_meV_per_atom": 17, "magnetic_order": "ferrimagnetic", "kind_of_order_is_decided_in_this_method": false}, "notes_on_the_results": {"notes": ["At Sn1 the calculation gives a contact hyperfine field of +0.1 T, counted as positive along the crystal's net spin moment.", "At Sn2 the calculation gives a contact hyperfine field of −1.4 T, counted as positive along the crystal's net spin moment.", "By Löwdin's projections, Sn1's valence shell holds 1.44 s and 3.67 p electrons, of which the p orbital along the axis of Vzz holds 1.19 electrons, and the two across it 1.24 each on average; Sn2's valence shell holds 1.44 s and 3.50 p electrons, of which the p orbital along the axis of Vzz holds 1.11 electrons, and the two across it 1.19 each on average. These counts move charge from anions to cations, so they compare only between sites with like neighbours, and to about 0.03 electron. In our tests an imbalance of under 0.2 electron followed the gradient poorly. In a few test crystals an s electron was worth about +3.6 mm/s of shift, and a p electron −0.4.", "The remaining notes are on the crystal's structure and ground state.", "The magnetic order is undecided, since the lowest states are too close to rank with confidence. DFT often gives a metal weak moments that the real one lacks, so this one's may not be real."]}, "run_times": {"this_property": ["r²SCAN single point with electric field gradients, 2 runs (18 atoms, spin-polarised): 1.7 min (256 k-points) and 2.5 min (500 k-points) on 16 vCPUs (AMD EPYC).", "r²SCAN single point (18 atoms, 256 k-points, spin-polarised): 1.9 min on 16 vCPUs (AMD EPYC).", "Together these used 97 vCPU-minutes."]}}